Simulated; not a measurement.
{"formula": "NiIrO4", "space_group": "P2/c", "property": "orbital make-up of the electronic states", "method": {"name": "r²SCAN+U (U = 2.4 eV on Ni), with Löwdin's projections of the states", "program": "our DFT code", "known_error": "In our tests on eleven compounds of Cr to Ni, VASP's U, which acts on other orbitals than our DFT code's, gave the d states 1 to 9 points more of the valence edge, in one made the lowest empty state another band's, and moved the d states' centre up by up to 0.4 eV and the anion's p down by up to 0.6 in the five where those were compared, while another choice of orbitals often changes a share by 10 to 60% of itself."}, "notes": ["Our DFT code projects the states on free atoms' orbitals, made orthogonal by Löwdin's method, and our own script averages over energy, so counts and shares are approximate.", "A shell's centre is the mean energy of the middle 80% of its filled states, over all its element's atoms, and its marks are the means around their 10% and 90% points. Its count includes its share of the bonds, so a formally empty shell has one too.", "What a shell has below the lowest energy that is counted, as in the 2s bands of N, O and F, is left out, so its count can be short.", "Energies are from the valence-band top, and states are counted down to −12 eV. A shell may have gaps between its marks, so its centre is a mean and needn't be a level. Weight in a distant band can pull a mark far out, and the centre too.", "The U lowers the filled states of the shell that it acts on and raises the empty ones, so these figures depend on its size.", "The shares of the highest filled and the lowest empty state are means over any states that are degenerate with them. Those within 0.3 eV can differ, since a flatter band nearby can outweigh that state.", "The rest of the states lies in shells that aren't named, such as most elements' outer s, or in no orbital, as between the atoms. Most metals' empty p shells aren't projected on, so their neighbours' counts and shares take in part of that weight.", "These states are calculated without spin–orbit coupling, which would split Ir 5d, and could mix or swap the make-up of the band edges.", "The remaining notes are on the crystal's structure and ground state.", "The ground state's two gaps alone don't show whether spin–orbit coupling has inverted the bands.", "The magnetic orders were compared without spin–orbit coupling, which is strong on Ir, and can change which is lowest.", "r²SCAN+U can choose the wrong magnetic order, or give one to a crystal that really has none."], "caution": "The crystal's structure or ground state is in some doubt; see the notes after the results.", "structure": {"cell": {"a": 4.424, "b": 5.559, "c": 5.026, "beta": 91.23}, "sites": [["Ni", "2e", 0, 0.1499, 0.25], ["Ir", "2f", 0.5, 0.6599, 0.25], ["O", "4g", 0.2407, 0.1172, 0.5914], ["O", "4g", 0.2712, 0.3916, 0.0707]], "relaxed_in": "r²SCAN+U (U = 2.4 eV on Ni)", "starting_structure": "a calculated one from the Open Quantum Materials Database"}, "values": {"filled_shells": {"Ni 3d": {"electrons_per_atom": 8.1, "centre_eV": -3.29, "lower_mark_eV": -6.0, "upper_mark_eV": -1.5}, "Ir 5d": {"electrons_per_atom": 6.2, "centre_eV": -4.95, "lower_mark_eV": -7.8, "upper_mark_eV": -0.7}, "O 2p": {"electrons_per_atom": 4.9, "centre_eV": -4.07, "lower_mark_eV": -7.4, "upper_mark_eV": -1.0}}, "shares_within_0.3_eV_of_the_valence_band_top_percent": {"O 2p": 63, "Ir 5d": 29, "Ni 3d": 6, "the rest": 2}, "shares_within_0.3_eV_of_the_conduction_band_bottom_percent": {"Ir 5d": 49, "O 2p": 42, "Ni 3d": 4, "the rest": 5}, "shares_of_the_highest_filled_state_percent": {"O 2p": 64, "Ir 5d": 33, "Ni 3d": 2, "the rest": 1}, "shares_of_the_lowest_empty_state_percent": {"Ir 5d": 55, "O 2p": 38, "Ni 3d": 3, "the rest": 4}}, "ground_state": {"method": "r²SCAN+U", "program": "our DFT code", "energy_above_hull_meV_per_atom": 39, "magnetic_order": "antiferromagnetic"}, "notes_on_the_results": {"notes": ["The remaining notes are on the crystal's structure and ground state.", "The crystal's relaxation began in space group P-1 with 12 atoms in the primitive cell, and ended within 0.03 Å of the higher symmetry of space group P2/c.", "The crystal lies 39 meV per atom above another structure of this formula, one from OQMD in space group Cmmm.", "The electrons with a U may settle in several states, and this is the lowest that a search found in this cell.", "The crystal has moments on Ir, which has no U, and in our tests on such compounds so narrow a gap in r²SCAN+U was typically a seventh of HSE06's."]}, "run_times": {"this_property": ["Our DFT code, r²SCAN+U single point with density of states (24 atoms, 126 k-points, 715-point k-mesh for the density of states, spin-polarised): 81 s on 16 vCPUs (AMD EPYC)."]}}